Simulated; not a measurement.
{"formula": "AgAlSiSe4", "space_group": "I-4", "property": "band gap under pressure", "method": {"name": "r²SCAN+rVV10, from cells of slightly less and more volume with the shape and atoms relaxed, at 0 K", "program": "dft", "known_error": "In our tests of r²SCAN on nine mostly stiff crystals without moments, the gap's dE/d ln V was on average 1.0 eV from the measured one and its dE/dP 7 meV per GPa, though a soft crystal's error per GPa can be many times that."}, "notes": ["The remaining notes are on the crystal's structure and ground state.", "r²SCAN+rVV10 puts Cu's and Ag's filled d levels too high, so such a compound's gap is typically 0.6 to 1.1 eV too narrow, and can close."], "caution": "Some of these results are doubtful; see the notes after them.", "structure": {"cell": {"a": 5.766, "c": 10.184}, "sites": [["Ag", "2a", 0, 0, 0], ["Al", "2c", 0, 0.5, 0.25], ["Si", "2b", 0, 0, 0.5], ["Se", "8g", 0.2166, 0.2304, 0.6354]], "relaxed_in": "r²SCAN+rVV10", "starting_structure": "a guess, made by putting other elements into a structure that a learned potential had relaxed, and scaling its cell"}, "values": {"gap_slope_with_pressure_meV_per_GPa": 92.2, "gap_slope_with_log_volume_eV": -3.81, "least_direct_gap_slope_with_log_volume_eV": null, "hydrostatic_bulk_modulus_GPa": 41.3}, "ground_state": {"method": "r²SCAN+rVV10", "program": "dft", "energy_above_hull_meV_per_atom": 0, "band_gap_eV": 2.37, "magnetic_order": "none"}, "notes_on_the_results": {"notes": ["With 2% less and more volume (steps of 0.02 in ln V), and the shape and atoms relaxed, the pressure changes by +0.87 and −0.79 GPa, which is a bulk modulus of 41.3 GPa. Each 1% of volume changes a by 0.39% and c by 0.21%.", "The r²SCAN+rVV10 gap changes by +78 meV when squeezed and by −75 meV when stretched, so dE/d ln V is −3.81 eV and dE/dP is 92.2 meV per GPa.", "The least direct gap changes by +44 meV when squeezed and by −60 meV when stretched. Those make no single slope. The squeezed side alone gives a dE/d ln V of −2.21 eV and the stretched side −2.99, and neither counts as a result."]}, "run_times": {"this_property": ["r²SCAN+rVV10 relaxation in a fixed cell, 5 runs (7 atoms, 245 k-points): from 8 s (1 step) to 17 s (4 steps) on 16 vCPUs (AMD EPYC), summing to 65 s.", "r²SCAN+rVV10 single point with band energies, 3 runs (7 atoms, 4×4×4 k-mesh, bands at 46 k-points): 13 to 15 s each on 4 vCPUs (AMD EPYC), summing to 42 s.", "Together these used 20 vCPU-minutes."]}}